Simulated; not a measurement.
{"formula": "La10Sn4O3", "space_group": "I4/mmm", "property": "orbital make-up of the electronic states", "method": {"name": "r²SCAN, with Löwdin's projections of the states", "program": "our DFT code", "known_error": "In our tests on 61 crystals, our DFT code and VASP agreed within 0.05 eV on a centre and 1 point on a share nine times in ten, but another choice of orbitals often changes a share by 10 to 60% of itself, and typically moves a centre by 0.1 eV, or by 0.3 for an early metal's d and 0.7 for a metal's p."}, "notes": ["Our DFT code projects the states on free atoms' orbitals, made orthogonal by Löwdin's method, and our own script averages over energy, so counts and shares are approximate.", "A shell's centre is the mean energy of the middle 80% of its filled states, over all its element's atoms, and its marks are the means around their 10% and 90% points. Its count includes its share of the bonds, so a formally empty shell has one too.", "What a shell has below the lowest energy that is counted, as in the 2s bands of N, O and F, is left out, so its count can be short.", "Energies are from the Fermi level, and states are counted down to −12 eV, or −17 for Sn 5s. A shell may have gaps between its marks, so its centre is a mean and needn't be a level. Weight in a distant band can pull a mark far out, and the centre too.", "Densities of states are of both spins, and are converged to about 5%, except beside narrow peaks and in dips. Those at the Fermi level are averaged over about 0.1 eV, so beside a steep edge they take in its tail.", "The rest of the states lies in shells that aren't named, such as most elements' outer s, or in no orbital, as between the atoms. Most metals' empty p shells aren't projected on, so their neighbours' counts and shares take in part of that weight.", "The d shell of La is wide enough to take in part of the neighbours' states, so its weight in the filled states and at the Fermi level can be too high.", "The f shell of La is empty in the free atom, so its count is mixed in from other states, and its weight in the filled states and at the Fermi level depends much on the projection.", "These states are calculated without spin–orbit coupling, which would split Sn 5p."], "structure": {"cell": {"a": 5.006, "c": 37.282}, "sites": [["La", "4c", 0, 0.5, 0], ["La", "4e", 0, 0, 0.0682], ["La", "4e", 0, 0, 0.2125], ["La", "8g", 0, 0.5, 0.1358], ["Sn", "4e", 0, 0, 0.301], ["Sn", "4e", 0, 0, 0.4317], ["O", "2a", 0, 0, 0], ["O", "4e", 0, 0, 0.1389]], "relaxed_in": "r²SCAN", "starting_structure": "a calculated one from the Alexandria database"}, "values": {"filled_shells": {"La 5d": {"electrons_per_atom": 2.0, "centre_eV": -2.05, "lower_mark_eV": -6.3, "upper_mark_eV": -0.2}, "La 4f": {"electrons_per_atom": 0.2, "centre_eV": -1.94, "lower_mark_eV": -5.6, "upper_mark_eV": -0.1}, "Sn 5s": {"electrons_per_atom": 1.4, "centre_eV": -7.2, "lower_mark_eV": -7.5, "upper_mark_eV": -6.6}, "Sn 5p": {"electrons_per_atom": 3.0, "centre_eV": -1.91, "lower_mark_eV": -2.8, "upper_mark_eV": -1.0}, "O 2p": {"electrons_per_atom": 4.7, "centre_eV": -5.45, "lower_mark_eV": -6.2, "upper_mark_eV": -4.6}}, "states_at_the_fermi_level_per_eV_per_atom": 0.87, "mean_states_per_eV_per_atom_in_ranges_from_the_fermi_level": {"−1.5 to 0 eV": 0.52, "−0.3 to 0 eV": 0.75, "0 to 0.3 eV": 0.97, "0 to 1.5 eV": 1.37}, "shares_at_the_fermi_level_percent": {"La 5d": 76, "La 4f": 11, "Sn 5p": 7, "O 2p": 1, "the rest": 4}, "states_at_the_fermi_level_per_eV_per_atom_of_its_element": {"La 5d": 1.12, "La 4f": 0.17, "Sn 5s": 0.01, "Sn 5p": 0.26, "O 2p": 0.064}}, "ground_state": {"method": "r²SCAN", "program": "our DFT code", "energy_above_hull_meV_per_atom": 23, "magnetic_order": "none"}, "notes_on_the_results": {"notes": ["Within 1.5 eV of the Fermi level the density of states, per eV and atom and averaged over about 0.1 eV, is highest (3.90) at the upper end of that range. Within 1.5 eV of the Fermi level it is lowest (0.17) at −1.00 eV."]}, "run_times": {"this_property": ["Our DFT code, r²SCAN single point with density of states (17 atoms, 7×7×7 k-mesh, 13×13×13 k-mesh for the density of states): 1.7 min on 16 vCPUs (AMD EPYC)."]}}